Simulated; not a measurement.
{"material": "amorphous Sb₂₉Ge₂₀Te₄₄Se₇", "family": "infrared chalcogenide glasses", "design": {"base": "Te", "second": "Se", "second_percent": 7, "third": "Sb", "third_percent": 29, "fourth": "Ge", "fourth_percent": 20}, "nominal_atomic_percent": {"Ge": 20.0, "Sb": 29.0, "Se": 7.0, "Te": 44.0}, "method": "One cell of this glass, which learned potentials quenched from the melt and DFT then relaxed. One cell's values scatter about the glass's. The melts were cooled under a load, which was chosen to bring six trial glasses near their measured densities. So fast a quench leaves more disorder than a real glass has, and the composition may really crystallise or unmix. VASP then calculated the cells in r²SCAN+rVV10 at one k-point, without spin. A cell counts as relaxed if no force is over 0.15 eV/Å. A learned potential proposes how the ions follow a strain or a field, and directions in which it slides are pinned. That can leave one cell's modulus a fifth too high. The moduli are Voigt's averages, an upper bound. Neighbours are counted within 0.4 Å of the sum of their covalent radii but not across four-membered rings, and their means are over the atoms. The mean bond length averages each kind of bond's median. The formation energy is from the elements' crystals and molecules, whose runs had their own cutoff and k-meshes, with no correction. The electrons' responses are plain r²SCAN's. The spectrum is of independent electrons on a finer mesh, with the empty bands raised by HSE06's shift. Tauc's line is fitted where α is 100,000 to 400,000 per cm. The index is at 1550 nm, from that spectrum alone. The index leaves out the defects' absorption, below the Tauc gap or under 0.25 eV in r²SCAN. A nearly gapless cell's index can be a fifth from the others'.", "check_against_measurements": {"summary": "Against measurements on chalcogenide films and glasses, this method's mean error, and its root-mean-square error in a change, were: density 3% low and 4% (32 cases, and 1 with no value); Young's modulus 14% low and 20% (32 cases); index 7% high and 11% (18 cases); dielectric constant κ 4% high and 24% (8 cases, and 2 with no value); Tauc gap 22% low and 29% (27 cases). Over amorphous materials of all sorts, they were 1% high and 2% for 50 bond lengths, and 1% high and 13% for 53 coordination numbers. Between like materials the Tauc gap did no better than predicting no change. There were too few cases to judge dielectric constant κ. No formation energy or thermal conductivity was compared.", "properties": {"density": {"bar": "met", "least_change_taken_as_resolved": "10%"}, "Young's modulus": {"bar": "missed, with an error in a change of 20%, against a bar of 13% and 44% for predicting no change", "least_change_taken_as_resolved": "22%"}, "refractive index": {"bar": "missed, with an error in a change of 11%, against a bar of 3.5% and 22% for predicting no change", "least_change_taken_as_resolved": "13%"}, "mean bond length": {"bar": "missed, with an error in a change of 2.7% among films, against a bar of 2% and 22% for predicting no change", "least_change_taken_as_resolved": "4%"}, "mean coordination number": {"bar": "missed, with an error in a change of 13% (15% among films), against a bar of 10% and 69% for predicting no change", "least_change_taken_as_resolved": "17%"}}, "failed": {"Tauc gap, between like materials": "an error in a change of 29%, against a bar of 9% and 24% for predicting no change"}}, "atoms_in_the_cell": {"Ge": 20, "Sb": 28, "Se": 7, "Te": 43}, "density_g_per_cm3": 5.712, "youngs_modulus_gpa": 25.081, "mean_coordination": 2.857, "mean_bond_length_angstrom": 2.796, "formation_energy_ev_per_atom": 0.01, "static_dielectric_constant": 40.165, "refractive_index": 5.096, "tauc_gap_ev": 0.521, "bulk_modulus_gpa": 19.726, "shear_modulus_gpa": 9.736, "electronic_dielectric_constant": 19.149, "hse06_gap_between_levels_at_gamma_ev": 0.733, "failures": [], "structure_from_the_learned_potential": {"cubic_cell_side_angstrom": 14.53, "positions_angstrom": {"Ge": [[8.568, 10.403, 1.638], [14.306, 9.478, 0.916], [5.707, 8.137, 14.089], [10.454, 6.437, 8.516], [6.425, 7.797, 3.679], [9.768, 13.235, 7.451], [2.308, 0.524, 0.387], [10.27, 5.301, 14.135], [14.241, 4.311, 7.767], [10.242, 12.635, 9.861], [3.674, 5.323, 11.257], [8.005, 9.09, 9.768], [7.053, 4.199, 3.229], [1.19, 7.675, 8.832], [0.617, 10.221, 11.815], [7.868, 1.129, 10.592], [3.657, 8.993, 0.68], [11.463, 5.249, 10.841], [13.226, 9.211, 4.808], [11.378, 12.728, 0.63]], "Sb": [[5.945, 10.399, 6.309], [10.146, 10.141, 3.802], [4.447, 0.69, 3.242], [2.406, 2.761, 4.21], [5.518, 2.98, 8.037], [10.388, 2.369, 10.425], [2.172, 2.369, 10.074], [12.353, 1.235, 12.257], [13.758, 5.031, 3.353], [2.657, 7.629, 4.967], [0.145, 6.397, 12.548], [6.489, 12.045, 2.374], [4.565, 13.82, 8.211], [4.332, 10.981, 11.425], [6.7, 6.382, 7.3], [4.763, 13.893, 11.644], [13.753, 14.128, 8.263], [14.526, 13.198, 2.886], [1.451, 3.919, 1.719], [8.612, 1.017, 2.482], [7.424, 5.376, 11.313], [4.277, 12.635, 5.59], [3.871, 4.996, 5.503], [4.526, 1.997, 0.615], [1.763, 11.602, 6.54], [11.8, 9.438, 8.108], [9.678, 3.29, 5.789], [11.121, 1.754, 3.779]], "Se": [[7.786, 3.168, 1.231], [12.421, 4.596, 13.064], [13.704, 6.137, 10.093], [2.594, 13.313, 2.082], [10.487, 10.245, 10.249], [3.474, 1.501, 7.277], [14.118, 2.159, 9.335]], "Te": [[4.899, 5.642, 2.772], [7.908, 12.133, 4.853], [1.768, 7.281, 1.148], [5.669, 7.263, 9.764], [10.4, 0.494, 14.365], [5.275, 2.969, 10.896], [11.271, 12.687, 3.262], [10.073, 10.75, 14.095], [14.149, 2.92, 5.264], [7.369, 0.75, 7.965], [8.515, 4.533, 8.617], [6.734, 10.04, 12.64], [2.348, 8.035, 11.411], [2.812, 11.079, 13.946], [14.358, 10.078, 9.1], [3.436, 8.817, 7.404], [8.812, 8.316, 7.13], [0.849, 10.522, 3.726], [6.699, 11.345, 8.871], [5.411, 5.614, 13.584], [2.541, 4.813, 8.45], [7.764, 7.879, 1.269], [6.004, 14.308, 14.146], [11.706, 5.204, 6.469], [2.013, 14.221, 12.44], [4.637, 9.859, 3.046], [0.798, 14.238, 5.722], [8.353, 13.205, 11.56], [12.239, 8.307, 2.423], [0.004, 1.561, 1.048], [12.033, 11.924, 6.732], [0.086, 7.071, 5.926], [1.778, 3.766, 12.539], [6.663, 2.112, 4.744], [11.784, 3.627, 1.846], [8.855, 5.658, 4.335], [13.117, 8.88, 12.988], [13.87, 12.405, 0.054], [11.249, 0.955, 7.538], [9.673, 7.147, 11.995], [2.048, 12.759, 9.293], [8.989, 3.226, 12.837], [12.559, 13.188, 11.067]]}}, "structure_relaxed_by_dft": {"cubic_cell_side_angstrom": 14.688, "positions_angstrom": {"Ge": [[8.628, 10.362, 1.68], [14.517, 9.56, 0.951], [5.742, 8.228, 14.191], [10.591, 6.687, 8.557], [6.459, 7.82, 3.691], [9.957, 13.391, 7.447], [2.259, 0.587, 0.345], [10.432, 5.344, 14.198], [14.333, 4.477, 7.915], [10.358, 12.739, 9.89], [3.832, 5.36, 11.338], [8.136, 9.218, 9.842], [7.072, 4.221, 3.243], [1.243, 7.84, 9.069], [0.728, 10.302, 12.027], [7.919, 0.979, 10.742], [3.699, 9.138, 0.603], [11.567, 5.379, 10.925], [13.424, 9.404, 4.824], [11.386, 12.795, 0.664]], "Sb": [[5.914, 10.414, 6.345], [10.23, 10.201, 3.854], [4.484, 0.788, 3.22], [2.424, 2.705, 4.394], [5.717, 2.963, 8.117], [10.463, 2.214, 10.693], [2.138, 2.416, 10.067], [12.381, 1.066, 12.5], [14.003, 5.08, 3.496], [2.655, 7.667, 5.166], [0.122, 6.468, 12.741], [6.526, 11.996, 2.389], [4.744, 13.903, 8.233], [4.392, 11.123, 11.446], [6.819, 6.448, 7.457], [4.702, 14.07, 11.75], [13.886, 14.321, 8.267], [14.612, 13.373, 2.878], [1.555, 3.897, 1.914], [8.829, 1.077, 2.486], [7.577, 5.484, 11.472], [4.291, 12.712, 5.63], [3.906, 5.014, 5.564], [4.548, 1.982, 0.561], [1.77, 11.736, 6.651], [12.094, 9.534, 8.158], [9.813, 3.413, 5.849], [11.295, 1.883, 3.841]], "Se": [[7.838, 3.194, 1.24], [12.535, 4.598, 13.098], [13.783, 6.443, 10.287], [2.474, 13.525, 2.046], [10.648, 10.32, 10.203], [3.688, 1.475, 7.405], [14.253, 2.253, 9.374]], "Te": [[4.887, 5.695, 2.826], [7.941, 12.088, 4.889], [1.872, 7.407, 1.075], [5.796, 7.377, 9.935], [10.303, 0.38, 14.528], [5.369, 3.045, 10.972], [11.27, 12.778, 3.29], [10.154, 10.759, 14.303], [14.193, 3.062, 5.464], [7.672, 0.839, 8.031], [8.69, 4.717, 8.767], [6.772, 10.155, 12.783], [2.343, 8.101, 11.649], [2.877, 11.258, 14.01], [14.567, 10.294, 9.308], [3.482, 8.918, 7.579], [8.871, 8.468, 7.21], [0.888, 10.728, 3.768], [6.802, 11.44, 8.869], [5.497, 5.672, 13.715], [2.46, 4.846, 8.504], [7.783, 7.864, 1.223], [5.941, 14.37, 14.265], [11.736, 5.445, 6.457], [1.927, 14.35, 12.594], [4.679, 9.861, 3.053], [0.87, 14.437, 5.921], [8.403, 13.156, 11.56], [12.432, 8.449, 2.449], [14.669, 1.723, 1.017], [12.246, 12.014, 6.747], [0.052, 7.275, 6.092], [1.825, 3.868, 12.531], [6.713, 2.094, 4.706], [11.866, 3.89, 1.996], [8.939, 5.662, 4.318], [13.315, 9.017, 13.197], [13.931, 12.548, 0.146], [11.48, 0.968, 7.542], [9.804, 7.285, 12.182], [2.312, 12.781, 9.378], [9.075, 3.229, 13.009], [12.578, 13.237, 11.289]]}}, "run_times": ["melt and quench on a learned NEP in LAMMPS, and an anneal on PET-MAD-S 1.6, 6 runs (98 to 102 atoms): 990 to 1,263 s each on 4 vCPUs (AMD EPYC).", "r²SCAN+rVV10 relaxation in VASP, 6 runs (98 to 102 atoms): 643 to 1,740 s each on 16 vCPUs (AMD EPYC, Intel Xeon).", "r²SCAN response to a field in VASP, 3 runs (98 to 102 atoms): 2,286 to 9,237 s each on 16 vCPUs (AMD EPYC, Intel Xeon).", "r²SCAN+rVV10 force constants in VASP, 2 runs (98 to 102 atoms): 533 to 894 s each on 16 vCPUs (AMD EPYC).", "r²SCAN+rVV10 elastic constants in VASP, 6 runs (98 to 102 atoms): 803 to 2,516 s each on 16 vCPUs (AMD EPYC, Intel Xeon).", "HSE06 levels in VASP, 4 runs (98 to 102 atoms): 222 to 278 s each on 16 vCPUs (AMD EPYC, Intel Xeon).", "r²SCAN optical spectrum in VASP, 4 runs (98 to 102 atoms): 455 to 559 s each on 16 vCPUs (AMD EPYC, Intel Xeon).", "r²SCAN response to a field in VASP, with no result: 77 s on 16 vCPUs (AMD EPYC)."]}